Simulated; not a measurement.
{"step": "CO2* → CO* + O*", "face": "Rh(100)", "about": "Part of a network of reactions for the thermal atomic layer deposition of Rh on itself. The slab was cut from the crystal at rev-vdW-DF2's lattice (a = 3.811 Å), and is 7.6 Å thick, with its lowest 60% of atoms held. In rev-vdW-DF2 its surface energy is 14% above that of the lowest face that was tried, (111). In rev-vdW-DF2's tests of this slab with Cl, CO and an adatom, a finer k-mesh than the energies' moved an energy of adsorption by up to 0.01 eV (0.6%), a wider cell (where the site was the same) by 0.007 eV (0.4%), and more held layers by 0.02 eV (1.1%), where the percentages are of those energies' mean size.", "method": "Plane-wave PAW DFT in our DFT code. rev-vdW-DF2 made the structures and vibrations, from starts that learned potentials proposed, and r²SCAN+rVV10, optB88-vdW and RPBE are single points on those structures. optB88-vdW is close kin to rev-vdW-DF2, so their agreement shows little, and RPBE has no dispersion, so it binds large fragments too weakly. A star marks what is adsorbed. Each fragment is alone in its cell on a clean face, where a film that grows is crowded and rough. Energies are electronic, with no zero-point energy unless they say so. The slab is Rh80, with its lowest 48 atoms held, in a cell of 1.16 nm² by 22.5 Å, with a dipole correction. Its k-mesh is 2×2 shifted for structures and 3×3 for energies, which are extrapolated from a Gaussian smearing of 0.2 eV. Each energy had a search for lower electronic states. rev-vdW-DF2's also tested for a magnet, and the other methods have spin only where it found one. Wavenumbers are with the slab held still, so by the reduced mass the stretch of a bond to one of its atoms is too low, by up to about half where that atom is much the lighter. Reactants and products are each at their lowest found, and apart, from runs that aren't among those timed here. Free molecules and solids were relaxed in rev-vdW-DF2 too, in cells and meshes of their own, and each method has one cutoff for them and the slab. Atoms count as bonded within 1.22 times the sum of their covalent radii plus 0.1 Å, and hollows of different stacking aren't told apart.", "search": "The learned potential PET-MAD began 18 scans and 40 guesses with the bonds half made, and refined the lowest, which it also tried at 24 other places. Another learned potential climbed from 32 copies of the lowest tops. DFT tried 1 of the lowest paths, and a lower one may exist. Moves between sites and conformers are taken to be faster than the step. One calculator jumped between all these structures, which is the likely cause of any warning on its trajectory's energy.", "known_errors": ["Against 15 barriers of small molecules on Ru, Rh, Ir and NiAl, derived from measurements (three are those of functionals that match molecular beams, one of them RPBE), the mean absolute error was 0.41 eV (46% of the mean size) in rev-vdW-DF2, 0.50 (55%) in r²SCAN+rVV10, 0.35 (39%) in optB88-vdW and 0.16 (18%) in RPBE. On average rev-vdW-DF2 put the 7 from the gas 0.56 eV (77%) too low, the 5 splittings on the surface 0.29 eV (31%) too low and the 3 recombinations 0.28 eV (22%) too high. In rev-vdW-DF2, 29 differences between them of over 0.2 eV (0.87 on average) were 58% off, and 86% had the right sign. So rev-vdW-DF2 missed our pass mark (0.2 eV and 25%, with differences under 50% off and 85% right in sign). RPBE met it. Trends between faces are barely tested. No measured case had a halogen, a precursor or a large ligand, or was on Mo or a silicide.", "A random 162 steps were searched again on PET-MAD alone, about three times as hard and from another seed. In rev-vdW-DF2 its top was over 0.1 eV lower (about 14% of a typical barrier) in 24, and that much higher in 11. Only 10 of the lower ones were converged saddles that lead to the products, and those were at most 0.5 eV lower.", "As a test of the program alone, VASP made r²SCAN+rVV10 single points on the same structures for 1099 steps of smaller fragments without spin. Its barriers differed from our DFT code's by a mean 0.004 eV (0.6% of their mean size), and by at most 0.03."], "outcome": "The top is a saddle that was converged on DFT's forces, with a negative curvature along its mode. DFT relaxations from its two sides gave the structures before and after it. Those could stop at 0.05 eV/Å, so either may be a shelf and no true minimum.", "top_above_the_reactants_eV": {"rev-vdW-DF2": 0.27, "r²SCAN+rVV10": 0.4, "optB88-vdW": 0.24, "RPBE": 0.2, "range": "0.20 eV, 72% of their mean size (0.16 eV without RPBE)"}, "top_above_the_free_molecule_eV": {"rev-vdW-DF2": -0.17, "r²SCAN+rVV10": -0.35, "optB88-vdW": -0.16, "RPBE": 0.67, "range": "1.02 eV, 302% of their mean size (0.19 eV without RPBE)", "signs": "differ, but only by RPBE's"}, "reaction_energy_eV": {"rev-vdW-DF2": -0.68, "r²SCAN+rVV10": -0.67, "optB88-vdW": -0.71, "RPBE": -0.76, "range": "0.09 eV, 13% of their mean size (0.04 eV without RPBE)", "signs": "agree"}, "rates": {"about": "By transition-state theory, at kT/h over the highest in free energy of the top and the two sides, with no tunnelling, diffusion or count of equivalent paths. Where two fragments meet, a constant is per site, and is to be multiplied by both coverages. The adsorbate's atoms vibrate harmonically on a rigid slab, with imaginary modes and those under 50 cm⁻¹ raised to that, which understates the entropy of what is loosely bound.", "°C": [200, 300, 400], "forward": {"rev-vdW-DF2_zero_point_change_to_the_top_eV": -0.05, "rev-vdW-DF2_prefactor_over_the_top_at_300_°C_per_s": "1.5e+13", "log10_rate_constant_per_s": {"rev-vdW-DF2": [10.8, 11.3, 11.6], "r²SCAN+rVV10": [9.4, 10.1, 10.6], "optB88-vdW": [11.1, 11.5, 11.8], "RPBE": [11.5, 11.9, 12.1], "range": [2.1, 1.8, 1.5], "range_without_RPBE": [1.7, 1.4, 1.2]}}, "backward": {"rev-vdW-DF2_zero_point_change_to_the_top_eV": 0.0, "rev-vdW-DF2_prefactor_over_the_top_at_300_°C_per_s": "1.4e+12", "log10_rate_constant_per_s": {"rev-vdW-DF2": [2.1, 3.9, 5.1], "r²SCAN+rVV10": [0.8, 2.8, 4.1], "optB88-vdW": [2.0, 3.8, 5.0], "RPBE": [2.0, 3.7, 5.0], "range": [1.3, 1.1, 1.0], "range_without_RPBE": [1.3, 1.1, 1.0]}}, "from_the_gas": {"about": "Of an ideal gas that is trapped at every collision, and then either leaves or takes this step, on 15 sites a nm².", "collisions_per_site_and_s_at_10_Pa": [12000.0, 11000.0, 10000.0], "log10_chance_per_collision": {"rev-vdW-DF2": [-1.1, -1.4, -1.5], "r²SCAN+rVV10": [-0.1, -0.2, -0.4], "optB88-vdW": [-1.1, -1.4, -1.5], "RPBE": [-9.9, -8.7, -7.8], "range": [9.8, 8.5, 7.4], "range_without_RPBE": [1.0, 1.2, 1.1]}}}, "in_rev-vdW-DF2": {"apart": {"CO2*": "O to 2 Rh; C to 2 Rh; O to 1 Rh", "CO*": "C to 2 Rh", "O*": "O to 4 Rh"}, "along_the_path": {"before": {"eV_against_the_top_on_the_structures_mesh": -0.23, "parting_O1–C2_Å": 1.38, "bonded": "O to 2 Rh; C to 2 Rh"}, "top": {"eV_against_the_top_on_the_structures_mesh": 0.0, "parting_O1–C2_Å": 1.75, "bonded": "O to 2 Rh; C to 2 Rh"}, "after": {"eV_against_the_top_on_the_structures_mesh": -0.79, "parting_O1–C2_Å": 3.1, "bonded": "O to 2 Rh; C to 2 Rh"}}, "at_the_top": {"bonds_to_the_slab_Å": {"O1–Rh(s)": [1.98, 1.98], "C2–Rh(s)": [2.11, 2.11]}, "own_bonds_Å": {"O1–C2": 1.75, "C2–O3": 1.19}, "bader_charge_e": -0.82, "bader_charges_e": {"O1": -0.73, "C2": 0.98, "O3": -1.07}, "work_function_eV": {"clean": 5.37, "with_it": 5.83}, "d_band_centre_of_the_bonded_atoms_when_clean_eV": -1.69, "largest_move_of_a_slab_atom_Å": 0.1, "wavenumbers_cm-1": "437i 136 155 231 262 353 377 585 1732", "structure_Å": "O1 0.00 0.00 1.44; C2 0.00 -1.75 1.58; O3 0.00 -2.10 2.72; Rh(s) -1.40 0.42 0.09; Rh(s) 1.40 0.42 0.09; Rh(s) -1.34 -2.29 0.05; Rh(s) 1.34 -2.29 0.05"}}, "notes": ["In RPBE the reactant lies above the free molecule at this structure, so that method's rates here mean little.", "No barrier was sought between the gas and its adsorbed state."], "run_times": ["a search for a fragment's poses with the learned potential PET-MAD (83 atoms): 334 s on 16 vCPUs (AMD EPYC).", "a search for a step's saddles with the learned potential PET-MAD (83 atoms): 903 s on 16 vCPUs (Intel Xeon).", "rev-vdW-DF2 search for a saddle and its ends in our DFT code, with the learned potential PET-MAD choosing the steps (83 atoms): 432 s on 16 vCPUs (Intel Xeon).", "rev-vdW-DF2 relaxation of a slab in our DFT code (80 atoms): 67 s on 16 vCPUs (Intel Xeon).", "rev-vdW-DF2 single point on a slab in our DFT code, with a search for lower electronic states, 3 runs (80 to 83 atoms): 26 to 531 s each on 16 vCPUs (AMD EPYC).", "r²SCAN+rVV10 single point on a slab in our DFT code, with a search for lower electronic states, 2 runs (80 to 83 atoms): 309 to 383 s each on 16 vCPUs (Intel Xeon).", "optB88-vdW single point on a slab in our DFT code, with a search for lower electronic states, 2 runs (80 to 83 atoms): 79 to 98 s each on 16 vCPUs (AMD EPYC, Intel Xeon).", "RPBE single point on a slab in our DFT code, with a search for lower electronic states, 2 runs (80 to 83 atoms): 41 to 50 s each on 16 vCPUs (AMD EPYC, Intel Xeon).", "searches for saddles and their ends with a learned potential, and not DFT (83 atoms): 12 s on one shared H100.", "rev-vdW-DF2 force constants of an adsorbate by finite differences in our DFT code (83 atoms): 461 s on 16 vCPUs (AMD EPYC)."]}